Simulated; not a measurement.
{"formula": "SmZn3P3", "space_group": "P6_3/mmc", "property": "elastic stiffness", "method": {"name": "r²SCAN, from the stresses under small strains with the atoms relaxed, at 0 K", "program": "our DFT code", "known_error": "In our tests of r²SCAN on semiconductors and insulators without moments, the bulk modulus was typically 6% from the measured one (167 crystals), and the shear modulus 4%, mostly too high (57). The strained cells have tetrahedra with Blöchl's correction."}, "notes": ["The remaining notes are on the crystal's structure and ground state.", "Sm is calculated as trivalent, with its 4f electrons held in the core, so their moment and levels are left out. Its PAW file is pslibrary's, regenerated with an added f projector that was set by agreement with VASP.", "Sm's empty 4f level may really lie below the conduction band, and narrow the gap."], "caution": "Some of these results are doubtful; see the notes after them.", "structure": {"cell": {"a": 4.001, "c": 19.919}, "sites": [["Sm", "2a", 0, 0, 0], ["Zn", "2c", "1/3", "2/3", 0.25], ["Zn", "4f", "1/3", "2/3", 0.6296], ["P", "2d", "1/3", "2/3", 0.75], ["P", "4f", "1/3", "2/3", 0.087]], "relaxed_in": "r²SCAN", "starting_structure": "a calculated one from the Materials Project"}, "values": {"bulk_modulus_GPa": null, "shear_modulus_GPa": null, "young_modulus_GPa": null, "poisson_ratio": null, "elastically_stable": null, "elastic_constants_GPa": null, "density_g_per_cm3": 5.29}, "ground_state": {"method": "r²SCAN", "program": "our DFT code", "energy_above_hull_meV_per_atom": 0, "magnetic_order_without_4f_moments": "none"}, "notes_on_the_results": {"notes": ["A strain of about 1% moves atoms by up to 0.26 Å, too far for the stresses to be taken as linear in it, so there are no reliable elastic constants. The crystal is very soft along that motion, or unstable. Atoms of the site P1, counting that element's sites in the structure's order, move furthest, one of them roughly along [1−10], under the strain ε₁ = −0.2%, ε₂ = −0.8%, ε₄ = −0.7%, ε₅ = +1.3%, ε₆ = −0.9% (x along a and y in the plane of a and b).", "A linear fit to the stresses all the same gives, in GPa, C₁₁ = 164, C₁₂ = 65.7, C₁₃ = 31.3, C₃₃ = 150, C₄₄ = 38.9 (atoms relaxed under strains of about 1%, x along a and y in the plane of a and b). Hill's mean of those gives a bulk modulus of 80.9 GPa and a shear modulus of 47.6 GPa. These numbers may be far off, and don't count as results.", "The remaining notes are on the crystal's structure and ground state.", "In r²SCAN, a gap as narrow as this crystal's is often half the real one, or less."]}, "run_times": {"this_property": ["Our DFT code, r²SCAN relaxation in a fixed cell for the elastic constants, 4 runs (14 atoms, 1,156 k-points): from 19 s (4 steps) to 1.8 min (7 steps) on 16 vCPUs (AMD EPYC), summing to 4.0 min."]}}